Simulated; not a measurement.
{"formula": "CdS", "space_group": "P6_3mc", "property": "a dopant's or impurity's charge states, levels and formation energy", "of": {"defect": "Pb on Cd's site"}, "series": ["Guests on Cd's site in CdS (P6_3mc)", "Pb on Cd's site in different crystals"], "results": {"r²SCAN+rVV10": {"method": {"name": "r²SCAN+rVV10 supercell at one k-point, searched from several starting structures in PBEsol, corrected for its size, and set against HSE06's band edges, with the energies of the states that are stable or nearly so from a larger supercell of 96 atoms", "program": "VASP 6.6.1 for the supercells and the alignment of the band edges, and our DFT code for the host's permittivities, gap in HSE06 and competing phases, with our own scripts for the search, the relaxations and the size correction", "known_error": "As it's run here, against 16 measured levels of s and p elements on a site (12 in Si or Ge), this method was 0.09 eV off on average, or 7% of the gap (34% at worst), where guessing mid-gap is 31% off. That passed our mark. It gave no value for 2 more. The tests of the method as it's run here weren't blind: the calculation, and our rules for which values count, were refined after results on those cases had been seen, though nothing was fitted to them. Formation energies were checked only for 8 interstitial 3d metals in Si, and were 0.43 eV (16%) from measured ones on average, and mostly too low.", "formation_energies": "They are VASP's, all raised by 0.01 eV, which is our DFT code's difference from it on single points at a charge of 0, each with its own elements. That is because VASP's PAW files here are lighter."}, "values": {"host_band_gap_in_HSE06_eV": 2.23, "stable_charges": [2, 1, 0], "further_charges_may_be_stable": true, "transition_levels": [{"charges": "+2/+1", "above_valence_band_eV": 0.36, "below_conduction_band_eV": 1.86}, {"charges": "+1/0", "above_valence_band_eV": 0.85, "below_conduction_band_eV": 1.38}], "formation_energy_with_fermi_level_at_valence_band_top_eV": {"+2": -0.38, "+1": -0.01, "0": 0.84}, "formation_energy_with_fermi_level_in_mid_gap_eV": 0.84, "growth_for_these_energies": {"favours_the_defect": "most", "chemical_potentials_from_elements_at_0_K_eV": {"Pb": -1.34, "Cd": -1.57}, "in_equilibrium_with": ["solid PbS"]}, "unpaired_electrons": {"+2": 0, "+1": 1, "0": 0}}, "bader_charges": {"method": "Bader's partition of r²SCAN+rVV10's density in our DFT code, on VASP's structures and spins, in units of e. They are usually much smaller than formal charges.", "by_the_cell's_charge": {"+2": {"guest": 1.29, "atom_that_it_replaces": 0.94, "nearest_neighbours": [{"element": "S", "count": 4, "mean_charge": -0.8, "in_the_perfect_crystal": -0.94}]}, "+1": {"guest": 1.12, "atom_that_it_replaces": 0.94, "nearest_neighbours": [{"element": "S", "count": 4, "mean_charge": -0.87, "in_the_perfect_crystal": -0.94}]}, "0": {"guest": 1.04, "atom_that_it_replaces": 0.94, "nearest_neighbours": [{"element": "S", "count": 4, "mean_charge": -0.96, "in_the_perfect_crystal": -0.94}]}}}, "second_code": {"method": "Our DFT code repeated the stable states in r²SCAN+rVV10 as single points on VASP's structures and spins, with its own PAW files and its own energies of the elements. It then searched each for a lower electronic state, with the spin free and the atoms held. The structures, the band edges, any change in a larger supercell and any hydrogen-like estimate are taken from the first calculation, so those aren't checked.", "levels_above_valence_band": {"(+2/+1)": {"VASP_eV": 0.36, "dft_eV": 0.38, "difference_as_percent_of_the_gap": 0.8}, "(+1/0)": {"VASP_eV": 0.85, "dft_eV": 0.85, "difference_as_percent_of_the_gap": 0.0}}, "formation_energy_from_the_elements_in_mid_gap": {"VASP_eV": 1.06, "dft_eV": 1.08, "difference_as_percent": 1.3}, "search_by_charge": {"+2": "It found no state more than 0.05 eV lower.", "+1": "It found no state more than 0.05 eV lower.", "0": "It found no state more than 0.05 eV lower."}}, "g0w0": {"method": "Our DFT code ran G₀W₀ from r²SCAN, without spin–orbit coupling, on the host's own cell, with a k-mesh of 4×4×3, and on the defect's closed shells, with the supercell's 48 sites and one k-point. A closed shell's quasiparticle gives the level with the atoms held, and our own code corrects that for the cell's size, taking its charge as a point. VASP's energy of the relaxation that follows is added where an electron leaves, and subtracted where one arrives. A level that takes several electrons at once is the mean of its steps. These levels weren't converged in the cell's size or checked against measurements, and a d or f level can depend strongly on the functional from which G₀W₀ starts.", "host's_gap_eV": 2.5, "levels": {"(+2/+1)": {"r²SCAN+rVV10's_level_as_percent_of_HSE06's_gap": 16, "G₀W₀'s_level_above_its_valence_band_eV": 0.56, "as_percent_of_its_gap": 22, "steps": [{"from_charge": 2, "to_charge": 1, "G₀W₀'s_level_with_the_atoms_held_eV": 1.17, "r²SCAN+rVV10's_relaxation_energy_eV": 0.59, "change_in_a_larger_supercell_eV": -0.03}]}, "(+1/0)": {"r²SCAN+rVV10's_level_as_percent_of_HSE06's_gap": 38, "G₀W₀'s_level_above_its_valence_band_eV": 0.98, "as_percent_of_its_gap": 39, "steps": [{"from_charge": 0, "to_charge": 1, "G₀W₀'s_level_with_the_atoms_held_eV": 0.65, "r²SCAN+rVV10's_relaxation_energy_eV": 0.34, "change_in_a_larger_supercell_eV": -0.02}]}}}}, "HSE06": {"method": {"name": "HSE06 supercell at one k-point, with the atoms relaxed from where r²SCAN+rVV10 left them after a search in PBEsol, and corrected for its size, with r²SCAN+rVV10's changes of energy in a larger supercell of 96 atoms", "program": "Our DFT code, after the semilocal runs in VASP 6.6.1, with our own scripts for the search, the relaxations and the size correction", "known_error": "As it's run here, against 18 measured levels of s and p elements on a site (13 in Si or Ge), this method was 0.08 eV off on average, or 9% of the gap (36% at worst), and mostly too high, where guessing mid-gap is 32% off. That passed our mark. The tests of the method as it's run here weren't blind: the calculation, and our rules for which values count, were refined after results on those cases had been seen, though nothing was fitted to them."}, "values": {"host_band_gap_eV": 2.23, "stable_charges": [2, 1, 0], "further_charges_may_be_stable": true, "transition_levels": [{"charges": "+2/+1", "above_valence_band_eV": 0.49, "below_conduction_band_eV": 1.74}, {"charges": "+1/0", "above_valence_band_eV": 0.85, "below_conduction_band_eV": 1.38}]}}, "DD-RSH-CAM": {"method": {"name": "DD-RSH-CAM supercell at one k-point, with the atoms relaxed from where r²SCAN+rVV10 left them after a search in PBEsol, and corrected for its size, with r²SCAN+rVV10's changes of energy in a larger supercell of 96 atoms", "program": "Our DFT code, after the semilocal runs in VASP 6.6.1, with our own scripts for the search, the relaxations and the size correction", "known_error": "As it's run here, against 16 measured levels of s and p elements on a site (13 in Si or Ge), this method was 0.10 eV off on average, or 10% of the gap (42% at worst), and mostly too high, where guessing mid-gap is 31% off. That passed our mark. It gave no value for 2 more. The tests of the method as it's run here weren't blind: the calculation, and our rules for which values count, were refined after results on those cases had been seen, though nothing was fitted to them."}, "values": {"host_band_gap_eV": 2.81, "stable_charges": [2, 1, 0], "further_charges_may_be_stable": true, "transition_levels": [{"charges": "+2/+1", "above_valence_band_eV": 0.93, "below_conduction_band_eV": 1.88}, {"charges": "+1/0", "above_valence_band_eV": 1.28, "below_conduction_band_eV": 1.53}], "capture_of_a_carrier": {"charge_before": 1, "captures": "electron", "zero_phonon_line_eV": 1.53, "relaxation_energy_eV": 0.48, "mean_phonon_energy_meV": 34, "huang_rhys_factor": 14.0, "classical_barrier_to_nonradiative_capture_eV": 0.56, "emission_peak_if_radiative_eV": 1.04, "emission_width_at_300_K_eV": 0.4}}}}, "formation_energy_from_the_elements_in_mid_gap": {"about": "The guest comes from its element at 0 K, and any atom that it replaces returns to its own, so no compound limits their chemical potentials. The Fermi level is in the middle of HSE06's gap, and each method has its own lowest charge there. The elements have r²SCAN's structures and magnetic orders in each method, but for weak moments and moves worth under 0.05 eV, and any change that r²SCAN found in a larger supercell is added in each. Unless it's noted otherwise, the r²SCAN and rev-vdW-DF2 values are VASP's, shifted by our DFT code's difference from it on single points in r²SCAN. The HSE06 value comes from the same code and supercells as its levels, with no dispersion forces. The rev-vdW-DF2 value comes from single points in VASP on r²SCAN's structures and spins, at each charge within 0.5 eV of the lowest in r²SCAN. HSE06's and rev-vdW-DF2's formation energies haven't been checked against measurements.", "r²SCAN+rVV10": {"program": "VASP, shifted towards our DFT code", "charge": 0, "energy_eV": 1.08}, "HSE06": {"program": "our DFT code", "charge": 0, "energy_eV": 1.25, "by_charge_with_fermi_level_at_valence_band_top_eV": {"+2": -0.09, "+1": 0.39, "0": 1.25}}, "rev-vdW-DF2": {"program": "VASP, shifted towards our DFT code", "charge": 0, "energy_eV": 0.99}, "agreement": {"on_the_sign": "they agree", "spread_eV": 0.26, "spread_as_percent_of_the_mean_size": 23}}, "explaining_quantities": {"about": "These are for the first supercell, and the charges that came out stable, except those whose energy is only an estimate. Each functional relaxes from the last one's structure, and stops once it's predicted to gain under 8 meV more (16 in r²SCAN, after its first step), so distances may be a few hundredths of an Å off its own minimum, or still the last one's. One k-point can split bonds that should be equal, by as much as 6% for a soft centre in a narrow gap, and so a splitting of that size doesn't show a real distortion. A guest's move off its site may be false too. Orbitals are Kohn–Sham ones at the supercell's one k-point, which misses the band edges, and count from that functional's own valence-band top with no correction for the cell's charge, so they aren't transition levels. The nearest atoms needn't all be bonded.", "host_band_edges_on_r²SCAN+rVV10's_structure_with_the_mean_potentials_aligned": {"r²SCAN+rVV10": {"valence_band_top_eV": 0.0, "conduction_band_bottom_eV": 1.6}, "HSE06": {"valence_band_top_eV": -0.38, "conduction_band_bottom_eV": 1.85}}, "host_static_permittivity_in_r²SCAN_principal_values": [8.5, 8.5, 9.1], "r²SCAN+rVV10": {"moments_and_shares": "within VASP's atomic spheres", "nearest_atoms_of_the_replaced_atom_Å": {"S": [2.53, 2.53, 2.53, 2.54]}, "by_charge": {"+2": {"nearest_atoms_Å": {"S": [2.51, 2.51, 2.52, 2.52]}, "guest_off_its_site_Å": 0.02, "largest_move_of_a_host_atom_Å": 0.11, "the_cell's_moment_μB": 0, "highest_filled_orbital": {"eV": -0.29, "percent_on_the_guest": 0}, "lowest_empty_orbital": {"eV": 0.82, "percent_on_the_guest": 27}}, "+1": {"no_atom_moved_in_this_functional": true, "nearest_atoms_Å": {"S": [2.68, 2.68, 2.68, 2.68]}, "guest_off_its_site_Å": 0.02, "largest_move_of_a_host_atom_Å": 0.16, "the_cell's_moment_μB": 1, "moment_on_the_guest_μB": 0.12, "highest_filled_orbital": {"eV": 0.26, "percent_on_the_guest": 22}, "lowest_empty_orbital": {"eV": 0.76, "percent_on_the_guest": 23}}, "0": {"no_atom_moved_in_this_functional": true, "nearest_atoms_Å": {"S": [2.77, 2.78, 2.79, 2.79]}, "guest_off_its_site_Å": 0.05, "largest_move_of_a_host_atom_Å": 0.3, "the_cell's_moment_μB": 0, "highest_filled_orbital": {"eV": 0.56, "percent_on_the_guest": 20}, "lowest_empty_orbital": {"eV": 2.6, "percent_on_the_guest": 2}}}}, "HSE06": {"moments_and_shares": "Hirshfeld's and Voronoi's, in our DFT code", "nearest_atoms_of_the_replaced_atom_Å": {"S": [2.53, 2.53, 2.53, 2.54]}, "by_charge": {"+2": {"nearest_atoms_Å": {"S": [2.5, 2.5, 2.5, 2.51]}, "guest_off_its_site_Å": 0.02, "largest_move_of_a_host_atom_Å": 0.12, "the_cell's_moment_μB": 0, "highest_filled_orbital": {"eV": -0.31, "percent_on_the_guest": 0}, "lowest_empty_orbital": {"eV": 1.57, "percent_on_the_guest": 21}}, "+1": {"nearest_atoms_Å": {"S": [2.64, 2.64, 2.64, 2.64]}, "guest_off_its_site_Å": 0.03, "largest_move_of_a_host_atom_Å": 0.12, "the_cell's_moment_μB": 1, "moment_on_the_guest_μB": 0.15, "highest_filled_orbital": {"eV": 0.58, "percent_on_the_guest": 18}, "lowest_empty_orbital": {"eV": 1.5, "percent_on_the_guest": 19}}, "0": {"no_atom_moved_in_this_functional": true, "nearest_atoms_Å": {"S": [2.77, 2.78, 2.79, 2.79]}, "guest_off_its_site_Å": 0.05, "largest_move_of_a_host_atom_Å": 0.3, "the_cell's_moment_μB": 0, "highest_filled_orbital": {"eV": 0.67, "percent_on_the_guest": 15}, "lowest_empty_orbital": {"eV": 3.24, "percent_on_the_guest": 2}}}}, "DD-RSH-CAM": {"moments_and_shares": "Hirshfeld's and Voronoi's, in our DFT code", "nearest_atoms_of_the_replaced_atom_Å": {"S": [2.53, 2.53, 2.53, 2.54]}, "by_charge": {"+2": {"nearest_atoms_Å": {"S": [2.48, 2.48, 2.48, 2.49]}, "guest_off_its_site_Å": 0.03, "largest_move_of_a_host_atom_Å": 0.11, "the_cell's_moment_μB": 0, "highest_filled_orbital": {"eV": -0.32, "percent_on_the_guest": 0}, "lowest_empty_orbital": {"eV": 2.35, "percent_on_the_guest": 22}}, "+1": {"nearest_atoms_Å": {"S": [2.65, 2.65, 2.65, 2.65]}, "guest_off_its_site_Å": 0.03, "largest_move_of_a_host_atom_Å": 0.13, "the_cell's_moment_μB": 1, "moment_on_the_guest_μB": 0.14, "highest_filled_orbital": {"eV": 0.67, "percent_on_the_guest": 19}, "lowest_empty_orbital": {"eV": 2.14, "percent_on_the_guest": 19}}, "0": {"no_atom_moved_in_this_functional": true, "nearest_atoms_Å": {"S": [2.77, 2.78, 2.79, 2.79]}, "guest_off_its_site_Å": 0.05, "largest_move_of_a_host_atom_Å": 0.3, "the_cell's_moment_μB": 0, "highest_filled_orbital": {"eV": 0.81, "percent_on_the_guest": 16}, "lowest_empty_orbital": {"eV": 3.86, "percent_on_the_guest": 2}}}}}, "structure": {"host": {"relaxed_in": "r²SCAN+rVV10", "relaxed_by": "our DFT code", "cell": {"a": 4.144, "c": 6.736}, "sites": [["Cd", "2b", "1/3", "2/3", 0], ["S", "2b", "1/3", "2/3", 0.3768]], "starting_structure": "a measured one from the Crystallography Open Database"}, "defect_in_r²SCAN+rVV10": {"supercell_vectors_Å": [[8.287, 0.0, -6.736], [-4.144, 7.177, -6.736], [4.144, 7.177, 6.736]], "the_16_nearest_atoms_from_the_guest_by_charge_Å": {"+2": [["S", -2.06, -1.19, -0.81], ["S", -0.01, 2.38, -0.81], ["S", 2.05, -1.2, -0.82], ["S", 0.01, 0.01, 2.52], ["S", 0.01, 0.01, -4.18], ["Cd", -2.12, -1.23, 3.39], ["Cd", -2.07, -1.18, -3.44], ["Cd", 0.01, 2.4, -3.44], ["Cd", 2.15, -1.23, 3.4], ["Cd", 0.0, 2.48, 3.4], ["Cd", 2.08, -1.2, -3.45], ["Cd", 2.13, 3.63, 0.05], ["Cd", 4.21, 0.04, 0.04], ["Cd", -4.21, 0.04, 0.05], ["Cd", 2.06, -3.68, 0.05], ["Cd", -2.16, 3.63, 0.05]], "+1": [["S", -2.19, -1.27, -0.87], ["S", 2.2, -1.26, -0.87], ["S", -0.01, 2.54, -0.87], ["S", 0.02, 0.01, 2.68], ["S", 0.01, 0.01, -4.17], ["Cd", -2.07, -1.19, -3.43], ["Cd", -2.1, -1.21, 3.41], ["Cd", 0.02, 2.43, -3.43], ["Cd", 2.1, -1.2, -3.43], ["Cd", 2.14, -1.21, 3.41], ["Cd", 4.21, 0.02, 0.04], ["Cd", 0.01, 2.47, 3.41], ["Cd", 2.08, -3.66, 0.02], ["Cd", 2.12, 3.64, 0.02], ["Cd", -4.21, 0.02, 0.02], ["Cd", -2.09, -3.66, 0.04]], "0": [["S", 0.02, 2.62, -0.9], ["S", 2.3, -1.28, -0.89], ["S", -2.27, -1.32, -0.91], ["S", 0.05, 0.03, 2.79], ["S", 0.04, 0.03, -4.14], ["Cd", -2.06, -1.19, -3.41], ["Cd", -2.06, -1.18, 3.43], ["Cd", -2.08, -3.63, 0.05], ["Cd", -2.07, 3.64, 0.04], ["Cd", -4.2, 0.01, -0.01], ["Cd", 2.16, -1.18, -3.4], ["Cd", 2.12, -3.63, -0.01], ["Cd", 0.05, 2.46, -3.41], ["Cd", 2.13, 3.65, -0.01], ["Cd", 2.16, -1.19, 3.43], ["Cd", 4.23, 0.02, 0.05]]}}}, "notes": {"on all the methods": ["Charges from +2 to 0 were calculated, in a supercell of 48 atoms whose images lie 10.7 Å apart. There, at one mean-value k-point, away from Γ, VASP relaxed 23 defect structures with PBEsol, and then, with r²SCAN+rVV10, the best at each charge that the defect held. A relaxation stops, often at its first step in the second functional, once it is predicted to gain under 4 meV more in the first or 8 meV in the second (16 after its first step), and that gain is counted. One that runs out of steps may have up to 50 meV left. The size correction (after Kumagai and Oba) uses a static permittivity of 8.5 to 9.1 by axis. Of the structures in PBEsol, 12 began from random distortions, at charges of +2, +1 and 0. Where PBEsol left other forms near the best there, the lowest few were relaxed in r²SCAN+rVV10 too. That stage found no clearly lower state that is counted.", "Spin–orbit coupling is left out, and could move a level in the 6p shell of Pb by half an eV or more, though hardly one in its 6s shell. No run was made at a negative charge, since the search stops where PBEsol shows no level of the defect's own for more electrons, so such a state isn't ruled out.", "Only the nearest neighbours are listed, so longer bonds may be left out.", "Every value leaves out spin–orbit coupling, which in r²SCAN+rVV10 hardly changes the host's gap.", "The host was relaxed with its symmetry kept. On a coarser k-mesh that both codes took, VASP's gap with the supercell's PAW files differs from our DFT code's in HSE06 by −0.007 eV (−0.3%), and in DD-RSH-CAM by +0.011 eV (+0.4%).", "DD-RSH-CAM's share of exact exchange comes from the electronic permittivity in r²SCAN, and wasn't made self-consistent. Fitted to the screening in the random-phase approximation on r²SCAN's bands, its inverse range is 1.25 Å⁻¹.", "The search can still miss a lower structure. In 91 settled defects of a random sample, twelve further random starting structures at each charge that they held lowered the least energy at some Fermi level by over 0.1 eV in 11, in r²SCAN's first supercell. The median of those falls was 0.4 eV (17% of the gap), and the largest 1.9 eV. Counting unstable charges too, 27 of 424 states fell by over 0.1 eV. This record's values include no such further random structures.", "To scale any error here, 0.1 eV is 4.5% of this crystal's gap in HSE06. The tests and other runs of ours that the methods' notes cite mostly used earlier builds of the programs."], "on r²SCAN+rVV10": ["Aligned by the mean electrostatic potential, HSE06's valence-band top lies 0.38 eV below r²SCAN+rVV10's, and its conduction-band bottom 0.26 eV above r²SCAN+rVV10's, whose gap is 1.60 eV with the supercell's settings. Unless it is said below, a deep level stays put while those edges move, so its depth changes by that edge's shift.", "With r²SCAN+rVV10, VASP also relaxed the states that are stable or nearly so in a larger supercell, of 96 atoms whose images lie 13.5 Å apart, and corrected them likewise. That changed their energies by +0.01 eV at +2, −0.01 eV at +1 and −0.03 eV at 0. The results include those changes, while the structures and the relaxation that follows a capture are the first cell's. Any other charge takes the change of the nearest one that was repeated. Counting from the valence-band top, the first cell alone gave (+2/+1) at 0.39 eV; (+1/0) at 0.87 eV.", "At a charge of +2, it has 4 S at 2.52 Å, where Cd had 4 S at 2.53 Å. At a charge of +1, with one unpaired electron and 90% of the atoms' spin on four S and one Pb, it has 4 S at 2.68 Å, where Cd had 4 S at 2.53 Å. At a charge of 0, it has 4 S at 2.78 Å, where Cd had 4 S at 2.53 Å.", "Of that relaxation, 0.12 eV is the correction for the cell's size, mostly for the ions' polarisation beyond it. The motion and its forces are only those within the cell. By the forces that set off that motion, the phonons' mean energy is 33 meV, and so the Huang–Rhys factor is 11. That makes the band 0.26 eV wide at half its height in the cold, and 0.34 eV at 300 K. The two states' parabolas cross 0.72 eV up, which is the classical barrier to capture without light. Any error in HSE06's gap passes into these energies. Stiff modes rule the phonons' mean energy, so the Huang–Rhys factor is a lower bound. In our tests of an earlier version of this method in GaN, emission peaks were 0.15 to 0.9 eV too low, or 4 to 26% of its gap.", "With the Fermi level less than 0.19 eV above the valence-band top its energy is below zero, so it would form until it had pushed the Fermi level back.", "The level (+2/+1) lies inside r²SCAN's own valence band, and would leave the gap if it moved with that edge to HSE06's.", "The chemical potentials rest on energies at 0 K in r²SCAN+rVV10, by our DFT code, of the elements, the host and any competing phases, each relaxed within its symmetry and searched for lower magnetic states in small cells. Those phases were picked from lists of known and predicted crystals by earlier calculations and learned potentials' estimates, so one may have been missed. Unmeasured cells that seem to be only the host with a little of the guest weren't counted.", "The formation energy depends only on the difference between the two chemical potentials, and other pairs may give the same."], "on HSE06": ["Our DFT code then relaxed the perfect cell and three of the defect's structures in HSE06, on the same lattice but without dispersion forces. The perfect cell's atoms hardly moved. The valence-band top and the gap of 2.23 eV are HSE06's by our DFT code for the crystal's own cell, whose atoms were relaxed likewise, but on a k-mesh and with its symmetry kept. That hardly changed the gap.", "At each structure's end our DFT code searched for a lower electronic state, with the net spin free. The atoms were held in that search, so it can miss a state that is lower only once they have moved. For the states that count it found none more than 0.03 eV lower.", "With r²SCAN+rVV10, VASP also relaxed the states that are stable or nearly so in a larger supercell, of 96 atoms whose images lie 13.5 Å apart, and corrected them likewise. That changed their energies by +0.01 eV at +2, −0.01 eV at +1 and −0.03 eV at 0. HSE06 wasn't run in that cell, and its energies at those charges are given the same changes. Any other charge takes the change of the nearest one that was repeated.", "No negative state was found to be stable in the gap.", "Counting from the valence-band top, the study from r²SCAN+rVV10's energies, in the same gap, has (+2/+1) at 0.37 eV; (+1/0) at 0.85 eV.", "At a charge of +2, it has 4 S at 2.50 Å, where Cd had 4 S at 2.53 Å. At a charge of +1, with one unpaired electron and 85% of the atoms' spin on four S and one Pb, it has 4 S at 2.64 Å, where Cd had 4 S at 2.53 Å. At a charge of 0, it has 4 S at 2.78 Å, where Cd had 4 S at 2.53 Å.", "The defect's own relaxation in HSE06 gained 0.01 eV at +2, 0.01 eV at +1 and 0.00 eV at 0.", "The atoms then move, by 2.3 amu^½ Å in mass-weighted distance, and give 0.53 eV to phonons, so the emission peaks at 0.85 eV. Of that relaxation, 0.12 eV is the correction for the cell's size, mostly for the ions' polarisation beyond it. The motion and its forces are only those within the cell. By the forces that set off that motion, the phonons' mean energy is 35 meV, and so the Huang–Rhys factor is 15. That makes the band 0.32 eV wide at half its height in the cold, and 0.42 eV at 300 K. The two states' parabolas cross 0.34 eV up, which is the classical barrier to capture without light. Any error in HSE06's gap passes into these energies. Stiff modes rule the phonons' mean energy, so the Huang–Rhys factor is a lower bound. This hybrid's light, as it's calculated here, wasn't checked against measurement."], "on DD-RSH-CAM": ["Our DFT code then relaxed the perfect cell and three of the defect's structures in DD-RSH-CAM, on the same lattice but without dispersion forces. The perfect cell's atoms hardly moved. The valence-band top and the gap of 2.81 eV are DD-RSH-CAM's by our DFT code for the crystal's own cell, whose atoms were relaxed likewise, but on a k-mesh and with its symmetry kept. That hardly changed the gap. DD-RSH-CAM's share of exact exchange falls from 100% at short range to 18% at long range, which is the inverse of the crystal's electronic permittivity, and is half way between at 0.4 Å.", "At each structure's end our DFT code searched for a lower electronic state, with the net spin free. The atoms were held in that search, so it can miss a state that is lower only once they have moved. For the states that count it found none more than 0.03 eV lower.", "With r²SCAN+rVV10, VASP also relaxed the states that are stable or nearly so in a larger supercell, of 96 atoms whose images lie 13.5 Å apart, and corrected them likewise. That changed their energies by +0.01 eV at +2, −0.01 eV at +1 and −0.03 eV at 0. DD-RSH-CAM wasn't run in that cell, and its energies at those charges are given the same changes. Any other charge takes the change of the nearest one that was repeated.", "As the Fermi level rises through the gap, the defect's charge goes from +2 to +1, then 0. (+2/+1) lies 0.93 eV above the valence-band top and 1.88 eV below the conduction-band bottom. (+1/0) lies 1.28 eV above the valence-band top and 1.53 eV below the conduction-band bottom. No negative state was found to be stable in the gap.", "Counting from the valence-band top, the study from r²SCAN+rVV10's energies, in HSE06's gap of 2.2 eV, has (+2/+1) at 0.37 eV; (+1/0) at 0.85 eV.", "At a charge of +2, it has 4 S at 2.48 Å, where Cd had 4 S at 2.53 Å. At a charge of +1, with one unpaired electron and 86% of the atoms' spin on four S and one Pb, it has 4 S at 2.65 Å, where Cd had 4 S at 2.53 Å. At a charge of 0, it has 4 S at 2.78 Å, where Cd had 4 S at 2.53 Å.", "The defect's own relaxation in DD-RSH-CAM gained 0.01 eV at +2, 0.02 eV at +1 and 0.00 eV at 0.", "At a charge of +1 the defect can capture an electron from the conduction-band bottom, which frees 1.53 eV. The atoms then move, by 2.2 amu^½ Å in mass-weighted distance, and give 0.48 eV to phonons, so the emission peaks at 1.04 eV. Of that relaxation, 0.12 eV is the correction for the cell's size, mostly for the ions' polarisation beyond it. The motion and its forces are only those within the cell. By the forces that set off that motion, the phonons' mean energy is 34 meV, and so the Huang–Rhys factor is 14. That makes the band 0.30 eV wide at half its height in the cold, and 0.40 eV at 300 K. The two states' parabolas cross 0.56 eV up, which is the classical barrier to capture without light. Any error in DD-RSH-CAM's gap passes into these energies. Stiff modes rule the phonons' mean energy, so the Huang–Rhys factor is a lower bound. This hybrid's light, as it's calculated here, wasn't checked against measurement."]}, "run_times": ["HSE06 single point, with a search for lower states, in our DFT code, 2 runs (48 atoms): 75 to 164 s each on 8 vCPUs (AMD EPYC, Intel Xeon).", "HSE06 relaxation, with a search for lower states, in our DFT code, 4 runs (48 atoms): 53 to 426 s each on 8 vCPUs (AMD EPYC, Intel Xeon).", "HSE06 band edges of the host in our DFT code (4 atoms): 5 s on 16 vCPUs (AMD EPYC).", "HSE06 relaxation of the host's own cell in our DFT code (4 atoms): 7 s on 8 vCPUs (AMD EPYC).", "DD-RSH-CAM single point, with a search for lower states, in our DFT code, 2 runs (48 atoms): 78 to 169 s each on 8 vCPUs (AMD EPYC).", "DD-RSH-CAM relaxation, with a search for lower states, in our DFT code, 4 runs (48 atoms): 79 to 711 s each on 8 vCPUs (AMD EPYC, Intel Xeon).", "DD-RSH-CAM band edges of the host in our DFT code (4 atoms): 6 s on 16 vCPUs (AMD EPYC).", "DD-RSH-CAM relaxation of the host's own cell in our DFT code (4 atoms): 24 s on 8 vCPUs (Intel Xeon).", "HSE06 single point of a reference in our DFT code, 2 runs (1 to 2 atoms): 15 to 17 s each on 8 vCPUs (AMD EPYC).", "r²SCAN+rVV10 single point, with a search for lower states, in our DFT code, 4 runs (48 atoms): 30 to 83 s each on 8 vCPUs (AMD EPYC, Intel Xeon).", "r²SCAN+rVV10 single point of a reference in our DFT code, 2 runs (1 to 2 atoms): 3 to 4 s each on 8 vCPUs (AMD EPYC).", "G₀W₀ of the host in our DFT code (4 atoms): 8 s on 16 vCPUs (AMD EPYC).", "G₀W₀ of a doped supercell in our DFT code, 2 runs (48 atoms): 66 to 173 s each on 16 vCPUs (AMD EPYC, Intel Xeon)."]}